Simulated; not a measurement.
{"formula": "Bi5Al3Br12", "space_group": "R-3c", "property": "orbital make-up of the electronic states", "method": {"name": "r²SCAN+rVV10, with Löwdin's projections of the states", "program": "our DFT code", "known_error": "In our tests on 61 crystals, our DFT code and VASP agreed within 0.05 eV on a centre and 1 point on a share nine times in ten, but another choice of orbitals often changes a share by 10 to 60% of itself, and typically moves a centre by 0.1 eV, or by 0.3 for an early metal's d and 0.7 for a metal's p."}, "notes": ["Our DFT code projects the states on free atoms' orbitals, made orthogonal by Löwdin's method, and our own script averages over energy, so counts and shares are approximate.", "A shell's centre is the mean energy of the middle 80% of its filled states, over all its element's atoms, and its marks are the means around their 10% and 90% points. Its count includes its share of the bonds, so a formally empty shell has one too.", "Energies are from the valence-band top, and states are counted down to −17 eV. A shell may have gaps between its marks, so its centre is a mean and needn't be a level. Weight in a distant band can pull a mark far out, and the centre too.", "The shares of the highest filled and the lowest empty state are means over any states that are degenerate with them. Those within 0.3 eV can differ, since a flatter band nearby can outweigh that state.", "The rest of the states lies in shells that aren't named, such as most elements' outer s, or in no orbital, as between the atoms.", "These states are calculated without spin–orbit coupling, which would split Bi 6p and Br 4p.", "The remaining notes are on the crystal's structure and ground state.", "Without spin–orbit coupling, the gap in r²SCAN+rVV10 of a compound of Pb, Bi or Po can be far wider than the real one, as it is in PbTe and Bi₂Te₃.", "With spin–orbit coupling a gap in r²SCAN+rVV10 is usually too narrow, so it needn't be nearer the real one than the gap without."], "caution": "The crystal's structure or ground state is in some doubt; see the notes after the results.", "structure": {"cell": {"a": 12.253, "c": 30.923}, "sites": [["Bi", "12c", 0, 0, 0.173], ["Bi", "18e", 0.1536, 0, 0.25], ["Al", "18e", 0.5204, 0, 0.25], ["Br", "36f", 0.0097, 0.4178, 0.189], ["Br", "36f", 0.0541, 0.2153, 0.4066]], "relaxed_in": "r²SCAN+rVV10", "starting_structure": "a calculated one from the Materials Project"}, "values": {"filled_shells": {"Bi 6s": {"electrons_per_atom": 1.9, "centre_eV": -9.58, "lower_mark_eV": -12.2, "upper_mark_eV": -5.5}, "Bi 6p": {"electrons_per_atom": 2.7, "centre_eV": -1.44, "lower_mark_eV": null, "upper_mark_eV": -0.1}, "Al 3p": {"electrons_per_atom": 1.6, "centre_eV": null, "lower_mark_eV": null, "upper_mark_eV": -2.1}, "Br 4p": {"electrons_per_atom": 5.4, "centre_eV": -1.92, "lower_mark_eV": -3.9, "upper_mark_eV": -0.7}}, "shares_within_0.3_eV_of_the_valence_band_top_percent": {"Bi 6p": 53, "Br 4p": 41, "Bi 6s": 3, "the rest": 2}, "shares_within_0.3_eV_of_the_conduction_band_bottom_percent": {"Bi 6p": 87, "Br 4p": 9, "Bi 6s": 1, "the rest": 3}, "shares_of_the_highest_filled_state_percent": {"Bi 6p": 54, "Br 4p": 41, "Bi 6s": 3, "the rest": 2}, "shares_of_the_lowest_empty_state_percent": {"Bi 6p": 89, "Br 4p": 7, "Bi 6s": 1, "the rest": 3}}, "ground_state": {"method": "r²SCAN+rVV10", "program": "our DFT code", "energy_above_hull_meV_per_atom": 14, "magnetic_order": "none"}, "notes_on_the_results": {"notes": ["Part of Al 3p lies far down, among the s bands, which pull its lower mark down to −14.3 eV, and can pull its centre too, which comes out at −7.11 eV, so neither is given as a value.", "Part of Bi 6p lies far down, among the s bands, which pull its lower mark down to −6.2 eV, so that isn't given as a value.", "The remaining notes are on the crystal's structure and ground state.", "The ground state's band edges weren't searched for again with spin–orbit coupling, so its gap with that may be too wide."]}, "run_times": {"this_property": ["Our DFT code, r²SCAN+rVV10 single point with density of states (40 atoms, 3×3×3 k-mesh, 6×6×6 k-mesh for the density of states): 1.8 min on 16 vCPUs (AMD EPYC)."]}}